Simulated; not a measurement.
{"formula": "U(C2O4)2·2H2O", "space_group": "C2/c", "property": "electronic permittivity and Born charges", "method": {"name": "HSE06 perturbation theory, with the ions held, on the structure from r²SCAN+rVV10, in its magnetic order", "program": "dft", "known_error": "In our tests of HSE06 on 15 magnetic insulators, beside four in which it gave no value or didn't finish, the electronic permittivity was typically 6% from the measured one, and no crystal's mean error was much over 10%, except in two compounds of Eu, whose values were 20 and 51% too high, but no tested crystal was molecular or hydrogen-bonded or was made of layers or chains."}, "notes": ["The indices and the reflectance, at normal incidence, hold well below the gap and above the vibrations, and the polarisability is by Clausius and Mossotti's relation. A single permittivity is a mean over directions, and the single index and the reflectance follow from the mean electronic permittivity. The principal indices are listed lowest first, and the birefringence is their spread.", "Tensors have x along a and y in the plane of a and b, and a Born tensor is that of the atom at its site's listed position, with a row for each direction of the field. An element's sites are numbered in the structure's order.", "The structure's stability wasn't tested in HSE06.", "The values leave out spin–orbit coupling.", "The remaining notes are on the crystal's structure and ground state.", "A partly filled 5f shell has several states in r²SCAN, and a calculation can end in one that is up to 0.1 eV per atom above the lowest, with another gap and another ranking of the magnetic orders.", "The ground state's moments on uranium are the spins alone, without the orbital moments that spin–orbit coupling brings. The real moments on uranium, and their order, may be quite different, or they may vanish.", "r²SCAN puts the filled 5f levels of uranium too high and the empty ones too low, so the real gap may be much wider than r²SCAN's, as it was by 1.5 to 2 eV in our tests of three dioxides.", "With spin–orbit coupling a gap in r²SCAN+rVV10 is usually too narrow, so it needn't be nearer the real one than the gap without.", "r²SCAN+rVV10 can choose the wrong magnetic order, or give one to a crystal that really has none."], "caution": "Some of these results are doubtful; see the notes after them.", "structure": {"cell": {"a": 9.986, "b": 8.456, "c": 9.539, "beta": 89.85}, "sites": [["U", "4e", 0, 0.2458, 0.25], ["H", "8f", 0.2117, 0.1332, 0.7699], ["H", "8f", 0.2055, 0.2559, 0.6443], ["C", "8f", 0.0531, 0.4558, 0.5418], ["C", "8f", 0.067, 0.0337, 0.9749], ["O", "8f", 0.0912, 0.325, 0.4952], ["O", "8f", 0.0938, 0.4773, 0.1508], ["O", "8f", 0.1063, 0.0139, 0.3564], ["O", "8f", 0.1252, 0.1278, 0.0545], ["O", "8f", 0.2462, 0.2732, 0.2711]], "relaxed_in": "r²SCAN+rVV10", "starting_structure": "a measured one from the Crystallography Open Database"}, "values": {"electronic_permittivity": 2.86, "refractive_index": 1.69, "principal_refractive_indices": [1.563, 1.729, 1.772], "birefringence": 0.209, "reflectance_below_the_gap": 0.066, "electronic_polarisability_Å3_per_formula_unit": 18.4, "electronic_permittivity_tensor": [[2.45, 0, 0.04], [0, 2.99, 0], [0.04, 0, 3.14]], "born_charges_e": [{"site": "U", "mean": 5.8, "tensor": [[4.61, 0, 0.01], [0, 6.34, 0], [-0.4, 0, 6.45]]}, {"site": "H1", "mean": 0.62, "tensor": [[0.6, 0.38, -0.32], [0.17, 0.68, -0.28], [-0.21, -0.34, 0.59]]}, {"site": "H2", "mean": 0.58, "tensor": [[0.58, -0.26, 0.37], [-0.28, 0.51, -0.2], [0.17, -0.16, 0.67]]}, {"site": "C1", "mean": 1.73, "tensor": [[0.76, -0.29, 0.17], [-0.11, 2.38, 1.57], [0.32, 1.38, 2.06]]}, {"site": "C2", "mean": 1.73, "tensor": [[0.85, 0.15, -0.2], [0.28, 1.56, 1.51], [0.07, 1.36, 2.78]]}, {"site": "O1", "mean": -1.56, "tensor": [[-0.87, 0.34, -0.32], [0.44, -2.11, -0.71], [-0.1, -0.94, -1.7]]}, {"site": "O2", "mean": -1.64, "tensor": [[-0.8, -0.25, -0.05], [0.05, -2.04, 1.48], [-0.21, 1.19, -2.07]]}, {"site": "O3", "mean": -1.68, "tensor": [[-0.96, 0.36, 0.23], [0.18, -1.67, 1.04], [0.35, 0.86, -2.4]]}, {"site": "O4", "mean": -1.52, "tensor": [[-0.87, -0.07, 0.18], [-0.24, -1.54, -1.09], [-0.18, -1.22, -2.15]]}, {"site": "O5", "mean": -1.18, "tensor": [[-1.6, -0.13, -0.07], [0.03, -0.94, 0.18], [-0.01, 0.28, -1.0]]}]}, "ground_state": {"method": "r²SCAN+rVV10", "program": "dft", "energy_above_hull_meV_per_atom": 60, "magnetic_order": "ferromagnetic", "kind_of_order_is_decided_in_this_method": false}, "notes_on_the_results": {"notes": ["Light that passes straight through the layers has indices of 1.729 and 1.771, which differ by 0.043.", "Where the gap without exact exchange is narrow or closed, as it is here, HSE06's electronic permittivity can be far off.", "The remaining notes are on the crystal's structure and ground state.", "The magnetic order is undecided, since the lowest states are too close to rank with confidence.", "The gap depends on the order: in r²SCAN+rVV10 and on the same k-points, another state, with opposed spins and no net moment, has a gap that is 0.13 eV wider."]}, "run_times": {"this_property": ["HSE06 single point (38 atoms, 24 k-points, spin-polarised): 18 min on 16 vCPUs (Intel Xeon).", "HSE06 DFPT permittivity and Born charges with their ground state (38 atoms, 24 k-points, spin-polarised): 66 min on 32 vCPUs (Intel Xeon).", "Together these used 40 vCPU-hours."]}}